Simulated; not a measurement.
{"material": "amorphous Hf₇₄Ta₁₈Ge₈ oxide", "nominal_atomic_percent": {"Ge": 2.59, "Hf": 23.95, "O": 67.64, "Ta": 5.83}, "how_its_cells_were_made": "The learned potential PET-MAD-S 1.6 cooled 6 melts of about 101 atoms (starting temperature 4000 to 4500 K) at 89 to 98 K/ps, with its pressure corrected to DFT's, to 45% of their starting temperature, and then to 300 K in a few ps. VASP, in r²SCAN+rVV10 without spin, then relaxed each glass's atoms and volume at 0 K. Springs kept the hot anions from pairing. So fast a quench leaves more disorder than a real glass has, and the composition may really crystallise or unmix.", "cell": "Number 4 of 6. One cell's values scatter about the glass's.", "atoms_in_the_cell": {"Ge": 2, "Hf": 24, "O": 67, "Ta": 6}, "structure": {"method": "A learned potential's quench, last relaxed in r²SCAN+rVV10 by our DFT code.", "cubic_cell_side_angstrom": 10.729, "positions_angstrom": {"Ge": [[8.9, 5.28, 0.74], [7.36, 8.36, 4.46]], "Hf": [[1.72, 2.92, 2.44], [6.88, 3.69, 6.29], [3.22, 0.03, 2.84], [1.61, 5.99, 0.53], [6.18, 0.37, 6.02], [7.13, 7.82, 10.63], [5.9, 0.52, 0.79], [6.79, 5.55, 3.32], [4.52, 9.28, 8.56], [9.9, 1.92, 6.89], [8.6, 2.36, 1.36], [10.17, 7.49, 2.76], [9.9, 4.14, 3.99], [2.45, 6.96, 7.25], [3.2, 4.66, 4.87], [9.72, 4.89, 8.44], [4.46, 1.77, 8.71], [5.45, 2.49, 3.6], [1.6, 0.04, 8.58], [4.85, 5.68, 8.91], [6.8, 7.19, 7.03], [8.06, 0.25, 8.88], [2.02, 4.02, 8.53], [2.02, 8.17, 4.2]], "O": [[5.07, 8.13, 10.2], [8.15, 7.36, 3.25], [2.33, 2.01, 8.64], [7.52, 6.26, 1.11], [6.73, 9.94, 4.4], [3.25, 7.02, 0.98], [4.13, 0.32, 6.99], [5.39, 4.36, 4.66], [1.42, 9.62, 2.57], [3.77, 8.75, 3.18], [8.34, 9.17, 9.72], [8.51, 3.43, 7.49], [1.07, 7.49, 10.13], [1.23, 8.02, 6.09], [10.47, 3.05, 2.24], [8.08, 0.66, 6.9], [9.99, 8.69, 1.13], [5.91, 2.13, 7.35], [0.59, 4.75, 9.81], [3.41, 0.05, 9.48], [1.69, 1.11, 1.31], [6.2, 9.27, 7.26], [2.51, 8.98, 8.08], [2.53, 4.02, 0.75], [4.12, 3.78, 8.74], [10.41, 5.78, 1.49], [6.71, 6.75, 9.01], [9.84, 2.5, 5.0], [2.55, 10.03, 4.85], [4.57, 0.78, 4.43], [6.94, 1.63, 2.26], [7.98, 4.63, 4.82], [9.62, 0.67, 1.79], [10.5, 8.55, 4.36], [2.61, 4.94, 6.82], [3.1, 6.68, 5.11], [9.98, 0.89, 8.68], [1.33, 4.2, 4.02], [8.68, 6.25, 7.2], [4.39, 1.67, 1.99], [2.09, 1.52, 3.84], [4.18, 10.11, 1.16], [7.8, 1.27, 10.59], [0.38, 6.21, 7.53], [1.38, 6.96, 2.67], [8.37, 8.32, 5.94], [6.32, 7.01, 5.02], [10.18, 6.08, 4.73], [8.43, 4.35, 2.39], [9.21, 6.59, 9.94], [5.54, 6.9, 2.47], [5.97, 4.0, 2.17], [6.52, 9.26, 1.21], [4.5, 7.33, 7.61], [10.24, 8.7, 7.92], [5.9, 0.11, 9.37], [5.09, 5.19, 0.1], [5.19, 2.34, 10.56], [3.62, 3.78, 2.95], [0.27, 3.51, 7.56], [3.37, 2.79, 5.74], [1.11, 0.82, 6.66], [6.8, 2.05, 4.99], [5.99, 5.21, 7.22], [8.8, 3.87, 10.45], [2.82, 5.95, 9.17], [0.55, 10.03, 10.15]], "Ta": [[10.21, 8.27, 9.7], [10.12, 7.37, 6.16], [0.37, 10.47, 1.29], [4.49, 3.72, 1.0], [2.77, 1.01, 5.66], [4.56, 8.16, 1.53]]}}, "density": {"method": "The volume that VASP's r²SCAN+rVV10 gave after the learned potential's quench.", "known_error": "It was 4% from the measured density (root mean square) in 45 oxide glasses and dense films.", "g_per_cm3": 8.86}, "thermal_conductivity": {"method": "Calculated by the harmonic theory of Allen and Feldman, in r²SCAN+rVV10 without spin, by our plane-wave PAW DFT code. That relaxed the cell's atoms again at its volume, to 0.003 eV/Å, and found its force constants by perturbation theory, at 500 eV and Γ. They were interpolated to 4×4×4 wavevectors, with the long-ranged forces of the Born charges. A mode's diffusivity sums its couplings to the others by the heat flux, and we gave that sum's delta function a Gaussian's standard deviation of 1.2 meV, which is four spacings of the lower half of the modes. The modes have Bose–Einstein statistics, and the structure is frozen at every temperature. Anharmonicity, the long free paths of sound waves, any electrons' heat and a film's interfaces are left out.", "known_error": "It usually reads low, and it failed its check on films. For about 55 bulk oxide glasses at room temperature, it gave a median 0.8 of the measured value, and 0.65 to 1.1 for eight in ten. About a quarter of those were measured as diffusivities, which we multiplied by our own heat capacities. For 19 oxide and nitride films the median was 0.8 too, but that range was 0.5 to 1.6, and it predicted the changes between one laboratory's films no better than assuming none. In–Zn and In–Ga–Zn oxides read 0.45 to 0.75, and no oxide of Hf or Zr could be checked. Other temperatures are nearly unchecked, and the cold values can be much lower still, as Si₃N₄'s was at 100 K.", "at_300_k_w_per_m_k": 0.803, "along_x_y_and_z_at_300_k_w_per_m_k": [0.788, 0.849, 0.772], "by_temperature_w_per_m_k": {"100 K": 0.388, "150 K": 0.538, "200 K": 0.654, "250 K": 0.74, "300 K": 0.803, "400 K": 0.882, "500 K": 0.927, "600 K": 0.954}}, "dielectric_response": {"method": "Perturbation theory in r²SCAN+rVV10 by our DFT code, on a shifted 2×2×2 mesh, with the ions' part from the harmonic modes at Γ. One soft mode can dominate that part in a cell.", "known_error": "These weren't themselves checked against measurements. In 356 oxide cells both constants were a median 2% above those of a method in VASP, whose static constant erred by about 25% against measured oxides. That one was 1.6 to 1.8 times too high for five of nine films with much La or Zr, and only 0.4 to 0.6 of the four highest measured constants, those of Nb₂O₅, SrTa₂O₆, LaLuO₃ and a bismuth borate.", "electronic_dielectric_constant": 4.33, "static_dielectric_constant": 18.9, "mean_born_charges_e": {"Ge": 3.63, "Hf": 5.05, "O": -2.43, "Ta": 5.77}}, "run_times": ["r²SCAN+rVV10 relaxation, perturbation theory with a field and Allen–Feldman sums in our DFT code (99 atoms): 747 s on 16 vCPUs (AMD EPYC)."]}